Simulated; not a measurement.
{"formula": "YAgCdF6", "space_group": "P4_2nm", "property": "effective masses", "method": {"name": "r²SCAN without spin–orbit coupling or phonons, as the bare bands' conductivity masses, averaged over each edge's carriers at 300 K", "program": "The DFT code and BoltzTraP2 26.3.1", "known_error": "We have no test on bands as narrow as its holes', whose masses depend strongly on the functional, and whose real carriers often hop as small polarons, while in our tests the electrons' masses of 12 semiconductors were 8% off HSE06's."}, "notes": ["A carrier's mass is the harmonic mean over directions.", "The distance to the next band is the least at one k-point, among the states within 0.1 eV of the edge.", "Spin–orbit coupling splits a degenerate valence top, and can make the holes' density-of-states mass lighter.", "Values are capped at 50 mₑ. A heavier mass is only rough, and the interpolation's noise can make it far too light.", "The remaining notes are on the crystal's structure and ground state.", "r²SCAN puts Cu's and Ag's filled d levels too high, so such a compound's gap is typically 1 to 2 eV too narrow, and can close."], "values": {"electron_mass_mₑ": 0.57, "electron_masses_by_direction_mₑ": {"in the ab plane": 0.58, "along c": 0.55}, "electron_density_of_states_mass_mₑ": 0.56, "effective_density_of_conduction_states_at_300_K_per_cm3": 1.1e+19, "conduction_bottom_at": "Γ", "distance_to_the_next_conduction_band_eV": 1.18, "hole_mass_mₑ": 7.0, "hole_masses_by_direction_mₑ": {"in the ab plane": 4.7, "along c": "over 50"}, "hole_density_of_states_mass_mₑ": 22, "effective_density_of_valence_states_at_300_K_per_cm3": 2.7e+21, "valence_top_at": "R", "distance_to_the_next_valence_band_eV": 0.0}, "structure": {"cell": {"a": 5.254, "c": 10.695}, "sites": [["Ag", "2a", 0, 0, 0], ["Y", "2a", 0, 0, 0.3328], ["Cd", "2a", 0, 0, 0.6673], ["F", "4c", 0.1798, 0.1798, 0.4962], ["F", "4c", 0.204, 0.204, 0.1869], ["F", "4c", 0.208, 0.208, 0.8186]], "relaxed_in": "r²SCAN", "starting_structure": "a calculated one from the Alexandria database"}, "ground_state": {"method": "r²SCAN", "program": "dft", "energy_above_hull_meV_per_atom": 99, "magnetic_order": "none"}, "notes_on_the_results": {"notes": ["Holes, whose edge lies at R: 4.67 mₑ in the ab plane and 780 along c, with a harmonic mean of 6.99. Their density-of-states mass, with all bands and valleys, is 22.4 mₑ. Two bands meet at the edge, to within 5 meV."]}, "run_times": {"this_property": ["r²SCAN single point with band energies, 2 runs (18 atoms, 36 k-points): 15 s (bands at 1 k-point) and 20 s (bands at 30 k-points) on 4 vCPUs (Intel Xeon).", "r²SCAN single point with band energies, 4 runs (18 atoms, 36 k-points): from 22 s (bands at 170 k-points) to 37 s (bands at 320 k-points) on 16 vCPUs (Intel Xeon), summing to 1.8 min.", "BoltzTraP2, band interpolation and Boltzmann transport (18 atoms, 5 bands, 342 irreducible k-points): 4 s on 4 vCPUs (Intel Xeon).", "Together these used 31 vCPU-minutes."]}}